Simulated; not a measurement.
{"formula": "Se", "space_group": "P3_221", "property": "electric field gradients and quadrupole couplings", "method": {"name": "r²SCAN+rVV10", "program": "dft", "known_error": "In our tests on 74 crystals, 83 quadrupole couplings of various elements lay typically 10% from the measured ones, and within 25% four times in five, though small ones can be far off."}, "notes": ["The gradients are for atoms at rest. Vzz is the tensor's principal value of largest size. A site's number counts its element's sites in the structure's order.", "The remaining notes are on the crystal's structure and ground state.", "The gap in r²SCAN+rVV10 is typically 20 to 30% too narrow, by our tests."], "structure": {"cell": {"a": 7.771, "c": 4.859}, "sites": [["Se", "3a", 0.1286, 0, "2/3"], ["Se", "6c", 0.221, 0.6912, 0.0964]], "relaxed_in": "r²SCAN+rVV10", "starting_structure": "a calculated one from the Alexandria database"}, "values": {"sites": {"Se1": {"Vzz_1e21_V_per_m2": -58.0, "asymmetry": 0.34, "Vzz_axis": "at 90° to its shortest bond (to Se)"}, "Se2": {"Vzz_1e21_V_per_m2": -58.6, "asymmetry": 0.35, "Vzz_axis": "at 89° to its shortest bond (to Se)"}}}, "ground_state": {"method": "r²SCAN+rVV10", "program": "dft", "energy_above_hull_meV_per_atom": 21, "magnetic_order": "none"}, "notes_on_the_results": {"notes": ["By Löwdin's projections, Se1's p orbital along the axis of Vzz holds 1.83 electrons, and the two across it 1.12 each on average; Se2's p orbital along the axis of Vzz holds 1.83 electrons, and the two across it 1.12 each on average. These counts move charge from anions to cations, so they compare only between sites with like neighbours, and to about 0.03 electron. In our tests such counts followed large changes of a gradient, but not always those of about 10%.", "The remaining notes are on the crystal's structure and ground state.", "Another structure of this formula, a measured one (COD 9008579) in space group P3_221 too but with its atoms arranged differently, lies 21 meV per atom below the crystal."]}, "run_times": {"this_property": ["r²SCAN+rVV10 single point with electric field gradients (9 atoms, 180 k-points): 20 s on 4 vCPUs (AMD EPYC).", "r²SCAN+rVV10 single point (9 atoms, 180 k-points): 27 s on 4 vCPUs (AMD EPYC).", "Together these used 3.1 vCPU-minutes."]}}